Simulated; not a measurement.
{"formula": "Pb5(PO4)3Cl", "space_group": "P6_3/m", "property": "relaxed structure and ground state", "method": {"name": "RPBE", "program": "dft", "in_general": "The crystal is relaxed with density functional theory in a plane-wave PAW code, using RPBE, a GGA functional, with spin. DFT starts from a learned potential's guess (PET-MAD or PET-OMat) where that lies near the starting structure, and from the starting structure too where the guess goes far. A few collinear magnetic orders are tried wherever a moment survives, and the relaxation keeps the starting symmetry unless such an order lowers it. All this is at 0 K, for perfectly ordered crystals, without zero-point energy, spin–orbit coupling, a Hubbard U or long-range dispersion forces.", "caveats": ["Spin–orbit coupling, which is left out, may narrow this gap. In our tests on 186 insulators with lead, pooled over methods from PBE and r²SCAN to hybrids and G₀W₀, it took 0.3 eV off the gap in the median, and up to 1.4."]}, "structure": {"cell": {"a": 10.432, "c": 7.522}, "sites": [["Pb", "4f", "1/3", "2/3", 0.0064], ["Pb", "6h", 0.2686, 0.0339, 0.25], ["P", "6h", 0.4162, 0.3825, 0.25], ["O", "6h", 0.1347, 0.64, 0.25], ["O", "6h", 0.5332, 0.1259, 0.25], ["O", "12i", 0.0857, 0.3639, 0.5825], ["Cl", "2b", 0, 0, 0]], "relaxed_in": "RPBE", "starting_structure": "a measured one from the Crystallography Open Database", "before_relaxation": {"space_group": "P6_3/m", "cell": {"a": 10.002, "c": 7.341}, "sites": [["Pb", "4f", "1/3", "2/3", 0.0048], ["Pb", "6h", 0.2547, 0.006, 0.25], ["P", "6h", 0.4104, 0.3785, 0.25], ["O", "6h", 0.1437, 0.6554, 0.25], ["O", "6h", 0.5248, 0.1154, 0.25], ["O", "12i", 0.0866, 0.3616, 0.5802], ["Cl", "2b", 0, 0, 0]]}}, "values": {"volume_Å3_per_atom": 16.88, "density_g_per_cm3": 6.35, "formation_energy_eV_per_atom": -1.733, "band_gap_eV": 3.55, "least_direct_gap_eV": 3.7, "magnetic_order": "none"}, "measured": ["Measured at an unlisted temperature: a = 10.002 Å and c = 7.341 Å (Mills et al., American Mineralogist 97, 415, 2012; COD 9016900). The relaxed volume is 11.5% larger. In the measured cell, the relaxed fractional coordinates put every atom within 0.25 Å of its measured place."], "notes_on_the_results": {"notes": ["Relaxed Pb₅(PO₄)₃Cl: space group P6_3/m, 42 atoms in the primitive cell, 16.88 Å³ per atom, 6.35 g/cm³", "Neighbours: Pb1 has 9 O (3 at 2.67, 3 at 2.71 and 3 at 2.99 Å). Pb2 has 5 O (1 at 2.43, 2 at 2.56 and 2 at 2.82 Å) and 2 Cl at 3.24 Å. P has 4 O (1 at 1.55, 2 at 1.57 and 1 at 1.60 Å). O1 has 1 P at 1.55 Å and 2 Pb at 2.67 Å. O2 and O3 have 1 P at 1.57 to 1.60 Å and 3 Pb at 2.43 to 2.99 Å. Cl has 6 Pb at 3.24 Å. The shortest Pb–P distance is 3.16 Å and Pb–Pb 3.66 Å.", "Formation energy: −1.733 eV per atom, from fcc Pb (space group Fm-3m), black P (space group Cmce; measured enthalpies usually start from red P or else from white P, which lies higher), O₂ molecules and Cl₂ molecules.", "Magnetism: no moments survive from a start with parallel spins.", "Band gap (RPBE): 3.55 eV, indirect, from a point near k = (0, 0, 0.4) to Γ. The least direct gap is 3.70 eV, at Γ. Spin–orbit coupling, which is left out, may narrow this gap. In our tests on 186 insulators with lead, pooled over methods from PBE and r²SCAN to hybrids and G₀W₀, it took 0.3 eV off the gap in the median, and up to 1.4. Here k is in the reciprocal axes of the conventional cell."]}, "run_times": {"this_calculation": ["The learned potential PET-MAD, first guess at the structure, which DFT may not use (42 atoms): 20 s on 4 vCPUs (AMD EPYC).", "RPBE single point (42 atoms, 36 k-points, spin-polarised): 9 s on 16 vCPUs (AMD EPYC).", "RPBE relaxation, 2 runs (42 atoms): 14 s (80 k-points, 2 steps) and 16 s (36 k-points, 9 steps) on 16 vCPUs.", "RPBE single point with band energies, 2 runs (42 atoms, 3×3×3 k-mesh): 10 s (bands at 9 k-points) and 22 s (bands at 29 k-points) on 16 vCPUs (Intel Xeon).", "Together these used 20 vCPU-minutes."]}}